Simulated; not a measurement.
{"formula": "K2Sn(NH2)6", "space_group": "R-3", "property": "point defect", "of": {"defect": "interstitial Sn"}, "method": {"name": "r²SCAN supercell at one k-point, searched from several starting structures in PBEsol, corrected for its size, and set against HSE06's band edges", "program": "VASP 6.6.1, with our DFT code for the band edges and the permittivity, and pydefect 0.10.1 for the correction"}, "notes": ["Charges from +4 to 0 were calculated, in a supercell of 84 atoms whose images lie 9.9 Å apart. There, at one mean-value k-point, away from Γ, VASP relaxed 17 defect structures with PBEsol, and then, with r²SCAN, the best at each charge that the defect held. A relaxation stops, often at its first step in the second functional, once it is predicted to gain under 4 meV more in the first or 8 meV in the second, and that gain is counted. One that runs out of steps may have up to 50 meV left. The size correction (after Kumagai and Oba) uses a static permittivity of 4.7 to 5.3 by axis.", "Each charge's spin was chosen at a k-point that splits degenerate levels, and in PBEsol unless another came close there, so a higher one may be the true one. Only its likeliest places were calculated, so a lower one may have been missed. Only the nearest neighbours are listed, so longer bonds may be left out.", "The remaining notes are on the crystal's structure and ground state.", "The gap in r²SCAN is typically 20 to 30% too narrow, by our tests."], "caution": "Some of these results are doubtful; see the notes after them.", "values": {"stable_charges": null, "transition_levels": null, "formation_energy_with_fermi_level_at_valence_band_top_eV": null, "formation_energy_with_fermi_level_in_mid_gap_eV": null}, "structure": {"cell": {"a": 6.317, "c": 20.026}, "sites": [["K", "6c", 0, 0, 0.178], ["Sn", "3a", 0, 0, 0], ["N", "18f", 0.003, 0.2795, 0.0657], ["H", "18f", 0.0421, 0.7636, 0.2957], ["H", "18f", 0.0692, 0.5534, 0.2584]], "relaxed_in": "r²SCAN", "starting_structure": "a calculated one from the Materials Project"}, "ground_state": {"method": "r²SCAN", "program": "our DFT code", "energy_above_hull_meV_per_atom": 0, "magnetic_order": "none"}, "notes_on_the_results": {"notes": ["The band edges are HSE06's, by our DFT code, 3.8 eV apart. Aligned by the mean electrostatic potential, HSE06's valence-band top lies 0.60 eV below r²SCAN's, and its conduction-band bottom 0.27 eV above r²SCAN's, whose gap is 2.96 eV with the supercell's settings. These values leave out spin–orbit coupling, which hardly changes the ground state's gap. Unless it is said below, a deep level stays put while those edges move, so its depth changes by that edge's shift.", "The defect's levels aren't settled, since at a charge of +4 and +2 the whole cell rearranged. Started from the same rearrangement, the perfect supercell gains nothing that matters in PBEsol, so the rearrangement is the defect's own, and reaches too far for this cell.", "The study goes on without counting those runs of the defect, so none of the numbers below is settled. That leaves no calculated state at a charge of +2, though one there may be stable. It may lie far lower, so any formation energy below may be far too high, and any charge beyond those that were calculated is a guess. As the Fermi level rises through the gap, the defect's charge goes from +4 to +3, then 0. (+4/+3) lies 0.72 eV above the valence-band top and 3.12 eV below the conduction-band bottom. (+3/0) isn't settled: at a charge of +2, a state that holds its electron may be missing. Whatever that state's energy, the charges +3 and +1 cross 1.55 eV above the valence-band top and 2.28 eV below the conduction-band bottom. The charge of 0 may not be stable at all, since the state at a charge of +2 may lie lower.", "At a charge of +3, with one unpaired electron and 40% of the atoms' spin on one Sn, it has 6 N at 2.23 to 2.55 Å and 3 H at 2.70 Å, and 3 H atoms have moved 1.3 Å away from it. At a charge of +4, it has 6 N at 2.18 to 2.22 Å and 4 H at 2.64 Å, and 6 H atoms have moved 1.0 to 1.2 Å off their sites. At a charge of 0, it has 1 H at 1.77 Å and 1 N at 2.09 Å, and 2 H atoms have moved 1.7 to 2.2 Å off their sites.", "Formation energy, not settled: 2.23 eV with the Fermi level in mid-gap (−2.71 eV at the valence-band top and 2.23 eV at the conduction-band bottom), with a chemical potential, counted from the element at 0 K, of −0.04 eV for Sn, in equilibrium with solid K₆Sn₂₅ from the Materials Project, solid K(NH₃)₂NH₂ from the Materials Project and solid KSn from the Materials Project. By these energies the crystal can't form from H₂ and N₂ at 1000 K and 1 bar (−0.71 eV for H and −1.03 eV for N), so the growth that needs the least of those gases is taken, whether or not it is the best. Where the energy is below zero, the defect would form until it had moved the Fermi level.", "At a charge of +1 the defect can capture an electron from the conduction-band bottom, which frees 2.73 eV. Its luminescence isn't settled, since its levels aren't, so these numbers are only for information. The atoms then move, by 4.1 amu^½ Å in mass-weighted distance, and give 1.05 eV to phonons, so the emission peaks at 1.67 eV. Of that relaxation, 0.34 eV is the correction for the cell's size, mostly for the ions' polarisation beyond it. The motion and its forces are only those within the cell. By the forces that set off that motion, the phonons' mean energy is 72 meV, and so the Huang–Rhys factor is 15. That makes the band 0.65 eV wide at half its height in the cold, and 0.69 eV at 300 K. The two states' parabolas cross 0.67 eV up, which is the classical barrier to capture without light. Any error in HSE06's gap passes into these energies. This capture is at the level (+1/0), 1.11 eV above the valence-band top and 2.73 eV below the conduction-band bottom. That isn't among the levels above, since the state at a charge of +1 misses being stable by 0.29 eV where it comes nearest. In that state, with one unpaired electron and 45% of the atoms' spin on one Sn, it has 1 H at 1.71 Å and 1 N at 2.05 Å, and 2 H atoms have moved 1.8 to 2.3 Å off their sites.", "At a charge of +4, +2 and 0 at least one starting structure didn't settle, or rearranged the whole cell, and is left out. No run was made at a negative charge, since the search stops where PBEsol shows no level of the defect's own for more electrons, so such a state isn't ruled out.", "These further numbers aren't settled. A state at a charge of +2 isn't counted, since the whole cell rearranged. If it is counted, then by r²SCAN's own states, at +4, +3, +2, +1 and 0, (+3/+2) lies 0.50 eV inside the valence band, (+4/+2) lies 0.11 eV above the valence-band top and (+2/0) lies 1.48 eV below the conduction-band bottom. The formation energy in mid-gap is then 1.35 eV, under the conditions of growth that favour the defect most."], "on_the_method": {"known_error": "This sort of defect wasn't checked systematically, but donors' levels deeper than 0.1 eV were 0.4 eV from measured ones on average, and anion vacancies' 0.6 eV; formation energies were 0.5 eV off for Schottky and Frenkel pairs, nearly all in halides, and a like calculation of neutral oxygen vacancies was 0.8 eV off."}}, "run_times": {"this_property": ["Our DFT code, r²SCAN single point (21 atoms, 50 k-points): 6 s on 4 vCPUs (AMD EPYC).", "Our DFT code, HSE06 single point (21 atoms, 50 k-points): 31 s on 16 vCPUs (AMD EPYC).", "Our DFT code, r²SCAN single point with band energies (21 atoms, 98 k-points, bands at 4 k-points): 9 s on 4 vCPUs (AMD EPYC).", "Our DFT code, r²SCAN DFPT Γ-point phonons, permittivity and Born charges with their ground state (21 atoms, 81 k-points, further k-points of its own for the field's response): 32 s on 16 vCPUs (AMD EPYC).", "pydefect, finite-size charge corrections, 21 runs: 2 to 3 s each on 4 vCPUs (AMD EPYC), summing to 52 s.", "Its runs, timed or not, include those on the perfect crystal, and any on an element, but not those behind its hull of competing phases."]}}